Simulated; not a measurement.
{"formula": "Ba2PdAu3Sn4", "space_group": "P-4m2", "property": "electric field gradients and quadrupole couplings", "method": {"name": "r²SCAN", "program": "dft", "known_error": "In our tests on 74 crystals, 83 quadrupole couplings of various elements lay typically 10% from the measured ones, and within 25% four times in five, though small ones can be far off."}, "notes": ["Spin–orbit coupling is left out, which can move the gradients at and beside Au and Sn. In our tests it moved some heavy elements' by next to nothing, and Bi's in Bi₂Se₃ by over half."], "caution": "Some of these results are doubtful; see the notes after them.", "structure": {"cell": {"a": 4.817, "c": 11.149}, "sites": [["Ba", "2g", 0, 0.5, 0.2435], ["Pd", "1a", 0, 0, 0], ["Au", "1b", 0.5, 0.5, 0], ["Au", "2g", 0, 0.5, 0.6342], ["Sn", "1c", 0.5, 0.5, 0.5], ["Sn", "1d", 0, 0, 0.5], ["Sn", "2g", 0, 0.5, 0.8833]], "relaxed_in": "r²SCAN", "starting_structure": "a calculated one from the Alexandria database"}, "values": {"sites": null}, "ground_state": {"method": "r²SCAN", "program": "dft", "energy_above_hull_meV_per_atom": 5, "magnetic_order": "none"}, "notes_on_the_results": {"notes": ["The gradients are for atoms at rest. Vzz is the tensor's principal value of largest size, in 10²¹ V/m², and η its asymmetry. C_Q is the size of eQVzz/h, for ¹⁹⁷Au, which has spin 3/2 and Q = +547 mb (Stone, IAEA, INDC(NDS)-0833, 2021). A site's number counts its element's sites in the structure's order. None is given as a value, since a gradient at Au didn't settle.", "At Au1, Vzz = +4.02 along c and η = 0, so ¹⁹⁷Au has C_Q = 53.2 MHz and its NQR line at 26.6 MHz. A coarser mesh of k-points changes it by 6%.", "The gradient at Au2 didn't settle, since its Vzz of about −2.01 changes by 0.53 on a coarser mesh of k-points.", "By Löwdin's projections, Au1's d orbitals hold 9.63 electrons, and dxy + dx²−y² − (dxz + dyz)/2 − dz² is −0.01, with z along the axis of Vzz. These counts move charge from anions to cations, so they compare only between sites with like neighbours, and to about 0.03 electron. A positive imbalance makes Vzz more positive, but uneven p orbitals, which aren't counted, often outweigh it.", "Vzz at other sites: Ba +2.43, Pd +2.28, Sn1 −14.7, Sn2 −14.1, Sn3 +3.07.", "At another element's site that isn't called unsure, a coarser mesh of k-points may change the gradient by up to a quarter, or by 0.04 × 10²¹ V/m² where it is small."]}, "run_times": {"this_property": ["r²SCAN single point with electric field gradients, 2 runs (10 atoms, 800 eV cutoff): 44 s (726 k-points) and 74 s (1,440 k-points) on 16 vCPUs (AMD EPYC).", "r²SCAN single point (10 atoms, 384 k-points): 50 s on 4 vCPUs (AMD EPYC).", "Together these used 35 vCPU-minutes."]}}